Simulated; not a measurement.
{"formula": "K2PdBr6", "space_group": "Fm-3m", "property": "relaxed structure and formation energy", "method": {"name": "r²SCAN+rVV10", "program": "dft", "known_error": "On compounds with a large volume per atom in our tests, it missed measured formation enthalpies by 0.06 eV per atom and volumes by 1.7% on average. Its competing phases and elements may have used any of our builds. Put on one zero, their energies agreed within 0.13 meV per atom in nine of ten, but about one magnetic run in fifty ended in another state."}, "notes": ["A learned potential took the relaxation's first steps, and DFT finished it. No distortion of lower symmetry was looked for, except any that an order of spins or orbitals brings, so the crystal may be unstable against one.", "The hull is built from a list of measured and predicted phases of these elements, in the same method. Most of those were relaxed by a learned potential and then loosely by DFT, which in a few left the potential's cell as it was.", "In our tests the cohesive energies of 22 transition metals missed by 0.4 eV per atom on average, and a compound carries its elements' errors in proportion.", "The formation energy is relative to bcc K, fcc Pd (ferromagnetic in r²SCAN+rVV10, unlike the real metal; the moments lower that metal by about 10 meV per Pd atom) and solid Br₂.", "The relaxed crystal is itself among the listed phases, one from the Materials Project."], "caution": "Some of these results are doubtful; see the notes after them.", "values": {"formation_energy_eV_per_atom": -1.108, "energy_above_hull_meV_per_atom": 0, "cohesive_energy_eV_per_atom": 2.79, "band_gap_eV": 0.49, "gap_is_direct": false, "least_direct_gap_eV": 0.52, "density_g_per_cm3": 4.18, "volume_Å3_per_atom": 29.33, "magnetic_order": "none", "dimensions_of_bonding": 3, "is_polar": false, "nearest_neighbours_Å": {"Pd–Br": 2.48, "K–Br": 3.6}, "neighbours": {"K": "12 Br at 3.60 Å [KBr₁₂ cuboctahedron]", "Pd": "6 Br at 2.48 Å [PdBr₆ octahedron]", "Br": "1 Pd at 2.48 Å and 4 K at 3.60 Å"}, "lowest_mixture_of_other_formulas": [{"formula": "K4Pd3Br12", "space_group": "P4/m", "share_of_atoms": 0.704, "formation_energy_eV_per_atom": -1.085, "structure_is_from": "our own calculations"}, {"formula": "KBr3", "space_group": "Pnma", "share_of_atoms": 0.296, "formation_energy_eV_per_atom": -1.036, "structure_is_by_analogy": true}], "energy_above_that_mixture_meV_per_atom": -37}, "structure": {"cell": {"a": 10.183}, "sites": [["K", "8c", 0.25, 0.25, 0.25], ["Pd", "4a", 0, 0, 0], ["Br", "24e", 0.2432, 0, 0]], "relaxed_in": "r²SCAN+rVV10", "before_relaxation": {"source": "a calculated one from the Materials Project", "space_group": "Fm-3m", "cell": {"a": 10.313}, "sites": [["K", "8c", 0.25, 0.25, 0.25], ["Pd", "4a", 0, 0, 0], ["Br", "24e", 0.241, 0, 0]]}}, "notes_on_the_results": {"notes": ["With a gap as narrow as this crystal's, r²SCAN+rVV10 can put the wrong valley lowest, as it does in Ge.", "Another structure of this formula, one built by analogy with a form of K₂NbCl₆, in space group P4/mnc, lies 4 meV per atom below the crystal, which counts as a tie, and has nearly the same volume.", "No moments survive from a start with parallel spins.", "The band gap is indirect, from Γ to X. The least direct gap lies at X.", "In r²SCAN+rVV10, a gap as narrow as this crystal's is often half the real one, or less."]}, "run_times": {"relaxation_and_ground_state": ["The learned potential PET-MAD, first guess at the structure, which DFT may not use (9 atoms): 23 s on 4 vCPUs (Intel Xeon).", "r²SCAN+rVV10 single point, 3 runs (9 atoms): from 5 s (6×6×6 k-mesh) to 8 s (4×4×4 k-mesh, spin-polarised) on 4 vCPUs, summing to 18 s.", "r²SCAN+rVV10 relaxation (9 atoms, 4×4×4 k-mesh, 5 steps): 5 s on 4 vCPUs (Intel Xeon 6975P-C).", "r²SCAN+rVV10 single point with band energies, 2 runs (9 atoms, 5×5×5 k-mesh): 7 s (bands at 6 k-points) and 22 s (bands at 33 k-points) on 4 vCPUs (Intel Xeon).", "Together these used 5.0 vCPU-minutes."]}}